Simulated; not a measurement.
{"formula": "Nd3ReO7", "space_group": "Cmcm", "property": "relaxed structure and formation energy", "method": {"name": "r²SCAN", "program": "our DFT code", "known_error": "On compounds of trivalent lanthanides with 4f in the core in our tests, it missed measured volumes by 1.5% and five formation enthalpies by 0.1 eV per atom on average. Its competing phases and elements may have used any of our builds. Put on one zero, their energies agreed within 0.13 meV per atom in nine of ten, but about one magnetic run in fifty ended in another state."}, "notes": ["The hull is built from a list of measured and predicted phases of these elements, in the same method. Most of those were relaxed by a learned potential and then loosely by DFT, which in a few left the potential's cell as it was.", "A label such as Nd1 counts that element's sites, in the structure's order.", "The formation energy is relative to double hcp Nd, hcp Re and O₂ molecules.", "Our list of phases has no other structure of this formula, so none was compared.", "Nd is calculated as trivalent, with its 4f electrons held in the core, so their moment and levels are left out. Its PAW file is pslibrary's, regenerated with an added f projector that was set by agreement with VASP.", "Holding 4f in the core leaves false steps in formation energy from one lanthanide to the next. In our tests against measurement, and relative to La₂O₃, the sesquioxides in plain r²SCAN are bound too weakly by 0.4 eV for each Pr, 0.25 for Nd and 0.1 for Sm, and too strongly by up to 0.1 for Tb to Er and 0.2 for Tm. Gd's and Lu's, with 4f in the valence, are 0.15 and 0.2 too weak on that scale. The steps are smaller in alloys. The energy above the hull mostly cancels these steps. A frozen 4f shell overstates the lanthanides' contraction. In our r²SCAN tests against measured cells, insulators' volumes were typically 2% too large with Pr or Nd and 1 to 2% too small with Dy to Tm, against 0.5% too large with Y, La or Lu.", "The calculation leaves out spin–orbit coupling, which is strong on Re, and can change or remove the moments, and with them the order and any gap.", "r²SCAN can choose the wrong magnetic order, or give one to a crystal that really has none."], "caution": "Some of these results are doubtful; see the notes after them.", "structure": {"cell": {"a": 10.906, "b": 7.416, "c": 7.639}, "sites": [["Nd", "4a", 0, 0, 0], ["Nd", "8g", 0.221, 0.3059, 0.25], ["Re", "4b", 0, 0.5, 0], ["O", "4c", 0, 0.4222, 0.25], ["O", "8g", 0.1309, 0.0249, 0.25], ["O", "16h", 0.1253, 0.3154, 0.5383]], "relaxed_in": "r²SCAN", "before_relaxation": {"source": "a measured one from the Crystallography Open Database", "space_group": "Cmcm", "cell": {"a": 10.867, "b": 7.459, "c": 7.574}, "sites": [["Nd", "4a", 0, 0, 0], ["Nd", "8g", 0.2267, 0.302, 0.25], ["Re", "4b", 0, 0.5, 0], ["O", "4c", 0, 0.428, 0.25], ["O", "8g", 0.1326, 0.028, 0.25], ["O", "16h", 0.1254, 0.3154, 0.5366]]}}, "values": {"formation_energy_eV_per_atom": -3.076, "energy_above_hull_meV_per_atom": 40, "band_gap_eV": 0.42, "gap_is_direct": false, "least_direct_gap_eV": 0.45, "density_g_per_cm3": 7.86, "volume_Å3_per_atom": 14.04, "magnetic_order_without_4f_moments": "antiferromagnetic", "kind_of_order_is_decided_in_this_method": true, "net_moment_without_4f_moments_μB_per_formula_unit": 0.0, "dimensions_of_bonding": 3, "is_polar": false, "nearest_neighbours_Å": {"Re–O": 1.96, "Nd–O": 2.29}, "neighbours": {"Nd1": "8 O (4 at 2.39 and 4 at 2.72 Å) [NdO₈ cube]", "Nd2": "7 O at 2.29 to 2.56 Å [distorted NdO₇ pentagonal bipyramid; 2 more O at 3.40 Å]", "Re": "6 O (4 at 1.96 and 2 at 2.00 Å) [ReO₆ octahedron, angles 87 to 93°]", "O1": "2 Re at 2.00 Å (146° apart) and 2 Nd at 2.56 Å", "O2": "4 Nd (1 at 2.29, 1 at 2.30 and 2 at 2.39 Å)", "O3": "1 Re at 1.96 Å and 3 Nd (1 at 2.44, 1 at 2.50 and 1 at 2.72 Å)"}, "shortest_distances_of_other_pairs_Å": {"Nd–Re": 3.4, "Nd–Nd": 3.76, "Re–Re": 3.82}, "lowest_mixture_of_other_formulas": [{"formula": "Nd2ReO5", "space_group": "P4/n", "share_of_atoms": 0.485, "formation_energy_eV_per_atom": -3.007, "structure_is_by_analogy": true}, {"formula": "Nd3ReO8", "space_group": "P2_1/c", "share_of_atoms": 0.364, "formation_energy_eV_per_atom": -3.053, "structure_is_by_analogy": true}, {"formula": "Nd2O3", "space_group": "Ia-3", "share_of_atoms": 0.151, "formation_energy_eV_per_atom": -3.616, "structure_is_from": "the Materials Project"}], "energy_above_that_mixture_meV_per_atom": 40}, "measured": ["Measured at an unlisted temperature: a = 10.867 Å, b = 7.459 Å and c = 7.574 Å (Lam et al., Journal of Solid State Chemistry 171, 317, 2003; COD 1531667). The relaxed volume is 0.6% larger. In the measured cell, the relaxed fractional coordinates put every atom within 0.07 Å of its measured place.", "Measured: volume 13.95 Å³/atom (diffraction)."], "notes_on_the_results": {"notes": ["A learned potential took the relaxation's first steps, and DFT finished it. Its relaxation looked for no distortion of lower symmetry, except any that an order of spins or orbitals brings. A separate calculation of its harmonic phonons, in the same method, gave an imaginary mode. That may mean that the crystal would distort at 0 K, but in a metal or a magnet it can also be only an error of that calculation. These values are for the structure as given.", "Through its 8 O, Nd1 shares edges with 10 Nd and 2 Re. Through its 7 O, Nd2 shares edges with 6 Nd and 2 Re, and corners with 3 Nd and 2 Re. Through its 6 O, Re shares edges with 6 Nd, and corners with 4 Nd and 2 Re (Re–O–Re 146°).", "The relaxed crystal is itself among the listed phases, one from the Materials Project, and the Materials Project or the COD lists a sample in its space group.", "The band gap is indirect, from the zone-boundary point k = (0, 0, 0.5) to Γ. The least direct gap lies at the zone-boundary point k = (0, 0, 0.5). Here k is in the reciprocal axes of the conventional cell.", "A further run with spin–orbit coupling gave no result, since in it the electrons did not reach self-consistency.", "Without a U, the gap in r²SCAN of a compound with moments on an open d shell can be several times too narrow."]}, "run_times": {"relaxation_and_ground_state": ["The learned potential PET-OMat, first guess at the structure, which DFT may not use (22 atoms): 8 s on 4 vCPUs (Intel Xeon).", "Our DFT code, r²SCAN single point, 2 runs (22 atoms): 14 s (90 k-points, light settings) and 22 s (36 k-points, spin-polarised) on 4 vCPUs (AMD EPYC).", "Our DFT code, r²SCAN single point, 27 runs (spin-polarised): from 10 s (22 atoms, 90 k-points, light settings) to 1.8 min (88 atoms, 48 k-points, light settings) on 16 vCPUs (AMD EPYC), summing to 16 min.", "Our DFT code, r²SCAN relaxation, 7 runs (spin-polarised): from 25 s (22 atoms, 128 k-points, 6 steps) to 2.8 min (44 atoms, 64 k-points, 8 steps) on 16 vCPUs (AMD EPYC), summing to 9.4 min.", "Our DFT code, r²SCAN single point with band energies, 2 runs (22 atoms, 128 k-points, spin-polarised): 24 s (bands at 20 k-points) and 41 s (bands at 114 k-points) on 16 vCPUs (AMD EPYC)."]}}